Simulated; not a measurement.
{"formula": "Ca4CuP3", "space_group": "P6_3/mmc", "property": "Bader charges", "method": {"name": "r²SCAN, with Bader's analysis of the density", "program": "our DFT code", "known_error": "In our tests on over 100 crystals, our DFT code's and VASP's mean charges of an element differed by 0.01 e in the median, and by about 0.3 e at most, in perchlorates, where our DFT code's match a calculation with all the electrons."}, "notes": ["Sites are numbered by element in the order of the structure's list, and are given only where an element's atoms differ by 0.05 e or more.", "A Bader charge is not an oxidation state: in a salt it's usually smaller, and in an alloy it also counts how the atoms share the space.", "Our own script averages the atoms' charges, and gives any maximum of the density on a bond between two like atoms of a non-metal or metalloid to those atoms."], "values": {"mean_charges_e": {"Ca": 1.4, "Cu": -0.01, "P": -1.87}, "charges_of_unlike_sites_e": {"Ca1": 1.46, "Ca2": 1.34, "P1": -1.47, "P2": -2.07}, "mean_basin_volumes_Å3": {"Ca": 14.6, "Cu": 17.5, "P": 37.0}}, "structure": {"cell": {"a": 4.349, "c": 22.825}, "sites": [["Ca", "4e", 0, 0, 0.1684], ["Ca", "4f", "1/3", "2/3", 0.5496], ["Cu", "2c", "1/3", "2/3", 0.25], ["P", "2d", "1/3", "2/3", 0.75], ["P", "4f", "1/3", "2/3", 0.0924]], "relaxed_in": "r²SCAN", "starting_structure": "a calculated one from the Open Quantum Materials Database"}, "ground_state": {"method": "r²SCAN", "program": "our DFT code", "energy_above_hull_meV_per_atom": 105, "magnetic_order": "none"}, "notes_on_the_results": {"notes": ["The remaining notes are on the crystal's structure and ground state.", "At its size, the gap in r²SCAN is typically 20 to 40% too narrow, by our tests, and can be under half the real one."]}, "run_times": {"this_property": ["Our DFT code, r²SCAN single point with Bader charges (16 atoms, 162 k-points): 26 s on 4 vCPUs (AMD EPYC)."]}}